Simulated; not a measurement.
{"formula": "Ti6FeSn2", "space_group": "P-62m", "property": "magnetic ground state among collinear orders", "method": {"name": "r²SCAN", "program": "dft", "known_error": "On metals of V to Ni other than oxides and halides in our tests, it told rightly whether a magnet has a net moment or is an antiferromagnet in 82 of 96, made strong magnets' net moments 14% too large on average, and gave moments to 13 of 22 that have no magnetic order. Its competing phases and elements may have used any of our builds. Put on one zero, their energies agreed within 0.13 meV per atom in nine of ten, but about one magnetic run in fifty ended in another state."}, "notes": ["The moments are spins alone, and a site's is that within a sphere whose radius is about 0.4 of its atom's shortest bond.", "A label such as Ti1 counts that element's sites, in the structure's order.", "The values with spin–orbit coupling rest on a further run, with no atom moved and the spins started along c. All the others leave it out.", "Moments that are too large can reverse the polarisation's sign, as they do in iron.", "r²SCAN puts the magnetic metals Cr, Fe and Co too low in energy beside many of their compounds, so one that has been made can seem unstable, most of all where that element is among its competing phases.", "In our tests r²SCAN made most magnetic metals' net moments too large, a few by over half. A weak moment can be several times too large, and even a large one may not be real."], "caution": "Some of these results are doubtful; see the notes after them.", "values": {"magnetic_order": "ferrimagnetic", "kind_of_order_is_decided_in_this_method": true, "net_moment_μB_per_formula_unit": 0.27, "magnetisation_T": 0.02, "site_moments_μB": {"Ti1": [0.79, -0.79, 0.7, -0.7, 0.51, -0.51], "Ti2": -0.18, "Fe": [1.16, 0.98]}, "spin_polarisation_at_fermi_level_percent": -2, "with_spin_orbit": {"sizes_of_spin_moments_μB": {"Ti": {"from": 0.16, "to": 0.79}, "Fe": {"from": 0.95, "to": 1.14}}, "net_spin_moment_μB_per_formula_unit": 0.25}, "without_it_on_the_same_k_points": {"sizes_of_spin_moments_μB": {"Ti": {"from": 0.17, "to": 0.79}, "Fe": {"from": 0.96, "to": 1.14}}, "net_spin_moment_μB_per_formula_unit": 0.25}, "list_of_orders": [{"order": "the ground state's order (spins opposed in half of the Fe–Ti1 pairs at 2.84 Å and all of the Ti1–Ti1 pairs at 3.19 Å)", "energy_meV_per_magnetic_atom": -13.8}, {"order": "another order (no moment on Ti)", "energy_meV_per_magnetic_atom": -0.6}, {"order": "parallel spins (no moment on Ti)", "energy_meV_per_magnetic_atom": 0}]}, "structure": {"cell": {"a": 7.562, "c": 3.187}, "sites": [["Ti", "3f", 0.3775, 0, 0], ["Ti", "3g", 0.7589, 0, 0.5], ["Fe", "1a", 0, 0, 0], ["Sn", "2d", "1/3", "2/3", 0.5]], "relaxed_in": "r²SCAN", "starting_structure": "a calculated one from the Open Quantum Materials Database"}, "ground_state": {"method": "r²SCAN", "program": "dft", "energy_above_hull_meV_per_atom": 52}, "notes_on_the_results": {"notes": ["By their coarse meshes of k-points, the list's energies can be several meV off.", "The polarisation is averaged over about 0.1 eV, and is negative since it favours the minority spin.", "Spins are opposed in half of the Fe–Ti1 pairs at 2.85 Å and in none of the Fe–Fe pairs at 3.19 Å.", "This is the lowest state found from 14 collinear starts. The list's distances and energies, per magnetic atom, are from rougher runs with fewer k-points, on the structure relaxed from parallel spins. With the two compared states relaxed and with the full k-points, this state lies 18.5 meV per magnetic atom below parallel spins. The list leaves out further states, from +14.3 up. The atoms that count as magnetic here are 1/3 of the Ti and all of the Fe.", "In its magnetic order, a distortion shifts atoms by up to 0.03 Å, which is averaged out in the structure that is given."]}}